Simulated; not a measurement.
{"formula": "Nb2VFe3", "space_group": "R-3m", "property": "orbital make-up of the electronic states", "method": {"name": "r²SCAN, with Löwdin's projections of the states", "program": "our DFT code", "known_error": "In our tests on 61 crystals, our DFT code and VASP agreed within 0.05 eV on a centre and 1 point on a share nine times in ten, but another choice of orbitals often changes a share by 10 to 60% of itself, and typically moves a centre by 0.1 eV, or by 0.3 for an early metal's d and 0.7 for a metal's p."}, "notes": ["Our DFT code projects the states on free atoms' orbitals, made orthogonal by Löwdin's method, and our own script averages over energy, so counts and shares are approximate.", "A shell's centre is the mean energy of the middle 80% of its filled states, over all its element's atoms, and its marks are the means around their 10% and 90% points. Its count includes its share of the bonds, so a formally empty shell has one too.", "Energies are from the Fermi level, and states are counted down to −12 eV, or −17 for Nb 4d and V 3d. A shell may have gaps between its marks, so its centre is a mean and needn't be a level. Weight in a distant band can pull a mark far out, and the centre too.", "Densities of states are of both spins, and are converged to about 5%, except beside narrow peaks and in dips. Those at the Fermi level are averaged over about 0.1 eV, so beside a steep edge they take in its tail.", "The rest of the states lies in shells that aren't named, such as most elements' outer s, or in no orbital, as between the atoms. Most metals' empty p shells aren't projected on, so their neighbours' counts and shares take in part of that weight.", "The remaining notes are on the crystal's structure and ground state.", "r²SCAN can give a metal moments that are too large, or that the real one lacks, and can choose the wrong order."], "structure": {"cell": {"a": 4.885, "c": 12.077}, "sites": [["Nb", "6c", 0, 0, 0.3731], ["V", "3a", 0, 0, 0], ["Fe", "9d", 0.5, 0, 0.5]], "relaxed_in": "r²SCAN", "starting_structure": "a calculated one from the Alexandria database"}, "values": {"filled_shells": {"Nb 4d": {"electrons_per_atom": 4.4, "centre_eV": -2.14, "lower_mark_eV": -4.4, "upper_mark_eV": -0.5}, "V 3d": {"electrons_per_atom": 4.0, "centre_eV": -1.89, "lower_mark_eV": -4.0, "upper_mark_eV": -0.4}, "Fe 3d": {"electrons_per_atom": 6.7, "centre_eV": -2.67, "lower_mark_eV": -4.4, "upper_mark_eV": -1.0}}, "states_at_the_fermi_level_per_eV_per_atom": 0.62, "mean_states_per_eV_per_atom_in_ranges_from_the_fermi_level": {"−1.5 to 0 eV": 1.16, "−0.3 to 0 eV": 0.96, "0 to 0.3 eV": 0.75, "0 to 1.5 eV": 1.04}, "shares_at_the_fermi_level_percent": {"Nb 4d": 36, "Fe 3d": 35, "V 3d": 16, "the rest": 13}, "states_at_the_fermi_level_per_eV_per_atom_of_its_element": {"Nb 4d": 0.67, "V 3d": 0.6, "Fe 3d": 0.44}}, "ground_state": {"method": "r²SCAN", "program": "our DFT code", "energy_above_hull_meV_per_atom": 0, "magnetic_order": "antiferromagnetic"}, "notes_on_the_results": {"notes": ["Within 1.5 eV of the Fermi level the density of states, per eV and atom and averaged over about 0.1 eV, is highest (2.17) at −1.40 eV. Within 1.5 eV of the Fermi level it is lowest (0.58) at +0.05 eV."]}, "run_times": {"this_property": ["Our DFT code, r²SCAN single point with density of states (12 atoms, 9×9×9 k-mesh, 16×16×16 k-mesh for the density of states, spin-polarised): 61 s on 16 vCPUs (AMD EPYC)."]}}